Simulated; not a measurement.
{"material": "Ca on InP(001)", "family": "semiconductors under one contact", "design": {"semiconductor": "InP", "face": "(001)", "contact": "Ca"}, "name": "Ca on InP(001)", "semiconductor": "InP", "semiconductor_face": "(001)", "contact": "Ca", "contact_structure": "fcc", "contact_space_group": "Fm-3m", "spin": "none, so any magnetic order is left out", "terminating_element": null, "segregated_element": null, "method": "Periodic cells of alternating semiconductor and contact, each with two interfaces and its own orientation of the contact, which takes the strain. The learned potential PET-MAD chose each cell's endings and arrangement. Our DFT code then relaxed all but the semiconductor's middle in r²SCAN (PAW, 480 eV). A barrier joins r²SCAN's Fermi level to the bulk's HSE06 band edges through the electrostatic potential in that middle, with spin–orbit coupling in the valence edge. It and the interface energy are means of the cell's two interfaces. The interface energy is against the bulk semiconductor and the strained contact, whose strain energy is the learned potential's, at the chemical potentials given, and against the pure element for any added atoms. A relaxation has settled once its forces are under 0.12 eV/Å and the next step promises under 0.03 eV, or once they are under 0.35 eV/Å and two steps have gained under 0.03 eV.", "check_against_measurements": {"summary": "The calculated electron barriers were compared with 84 published values, for cleanly laid metals and a few silicides on 16 semiconductors, and their difference between two semiconductors under one contact was 0.42 eV off (root mean square), or 0.38 eV without two partly finished cases. Diamond, SiC, GaN and ZnO were then set aside, as their barriers had been 0.6 to 1.2 eV off in separate checks of changing the contact, and on the other eleven it was 0.30 eV off, against 0.58 eV for predicting none, with barriers that were 0.16 eV too low on average, and nearly 0.4 eV on ZnS, ZnTe and CdTe. The difference between two contacts on one III–V crystal was worse than predicting none, and so was that between two nitrides or other such compounds on Si or Ge. On Ge, counting a later comparison, six of the seven contacts that were calculated under 0.35 eV measure 0.49 to 0.60. The ordered alloys, InAs, GaSb, AlSb, AlP, BP, BAs, BeTe, CdSe, the polar faces of CdS, compound contacts on any of these but Si and Ge, hole barriers, interface energies and the effect of changing the face are unchecked.", "properties": {"electron barrier": {"bar": "missed, with an error in a change of 0.42 eV, against a bar of 0.40 and 1.50 for predicting no change, once two partly finished cases are counted", "least_change_taken_as_resolved": "0.45 eV"}}, "failed": {"a barrier's change between two contacts on one III–V crystal": "an error in a change of 0.22 eV, against a bar of 0.40 and 0.17 for predicting no change", "a barrier's change between two nitrides or other such compounds on Si or Ge": "an error in a change of 0.36 eV, against a bar of 0.40 and 0.26 for predicting no change"}}, "notes": ["every interface is clean and at 0 K; the search lets the outer 3 to 4 Å of each crystal mix, which for a reactive metal can take up most or all of the contact, as that may be only 11 Å thick", "the search is short and can miss the lowest arrangement, and the barriers have no image lowering or band bending", "the k-mesh is shifted to leave out the zone's centre, so states at a band's very edge aren't sampled; a negative barrier means that the Fermi level lies in the band, and its size is rough", "VASP supplied the band edges' small steps from the k-mesh to the true extrema, and the spin–orbit shift"], "caution": "Some of these results are doubtful; see the notes after them.", "electron_barrier_eV": -0.19, "hole_barrier_eV": 1.53, "hse06_band_gap_eV": 1.34, "interface_energy_J_per_m2": -2.88, "values_are": "means over the cells", "cells_without_a_result": 0, "barrier_standard_error_eV": 0.13, "barrier_standard_error_is": "from the difference between a cell's two interfaces", "chemical_potentials_against_the_elements_eV": {"In": -0.38, "P": -0.38, "Ca": 0.0}, "cells": [{"contact_face": "(100)", "contact_strains_percent": [-5.2, -5.2], "area_angstrom2": 69.7, "formula": "Ca21In33P38", "electron_barrier_eV": -0.09, "hole_barrier_eV": 1.42, "interface_energy_J_per_m2": -3.2, "rough_electron_barriers_at_the_semiconductors_upper_and_lower_faces_from_the_field_in_its_middle_eV": [-0.46, 0.29], "k_mesh": [4, 4, 1], "largest_force_eV_per_angstrom": 0.069, "relaxation_settled": true, "thickest_mixed_layer_angstrom": 7.6, "contact_atoms": 21, "contact_atoms_over_3.6_angstrom_from_the_semiconductors": 0, "structure_from_the_learned_potential": {"lattice_angstrom": [[8.349, 0.0, 0.0], [0.0, 8.349, 0.0], [-1.043, -2.648, 35.293]], "species": ["P", "P", "Ca", "Ca", "Ca", "Ca", "P", "Ca", "P", "Ca", "P", "In", "Ca", "In", "Ca", "Ca", "In", "In", "In", "P", "P", "P", "P", "In", "In", "In", "In", "P", "P", "P", "P", "In", "In", "In", "In", "P", "P", "P", "P", "In", "In", "In", "In", "P", "P", "P", "P", "In", "In", "In", "In", "P", "P", "P", "P", "In", "In", "In", "In", "P", "P", "P", "P", "In", "In", "In", "In", "P", "P", "P", "P", "Ca", "Ca", "Ca", "In", "In", "In", "Ca", "Ca", "Ca", "In", "P", "Ca", "P", "P", "P", "Ca", "Ca", "Ca", "Ca", "Ca", "P"], "cartesian_positions_angstrom": [[2.714, 1.349, -18.668], [5.624, 3.615, -16.184], [2.87, 2.522, -15.888], [4.246, 5.83, -14.82], [6.452, 9.164, -15.562], [8.27, 4.131, -14.487], [3.889, 0.29, -14.462], [4.937, 2.862, -13.297], [2.488, 4.399, -13.158], [1.491, 7.248, -13.515], [6.462, 5.692, -12.8], [8.058, 1.497, -12.526], [4.759, 8.0, -11.893], [7.73, 7.37, -11.077], [0.045, 4.31, -11.026], [4.35, 4.828, -10.813], [2.349, 2.013, -10.779], [6.003, 2.041, -10.27], [2.084, 6.786, -10.279], [2.137, 4.262, -9.003], [6.161, 8.162, -9.01], [6.325, 4.193, -8.892], [2.057, 0.385, -8.685], [4.209, 4.104, -7.383], [4.137, 8.274, -7.36], [0.065, 4.169, -7.38], [-0.109, 8.376, -7.418], [4.171, 6.193, -5.902], [4.199, 2.043, -5.898], [-0.002, 6.277, -5.932], [-0.014, 2.097, -5.896], [6.262, 2.087, -4.428], [6.262, 6.262, -4.428], [2.087, 2.087, -4.428], [2.087, 6.262, -4.428], [6.262, 4.174, -2.952], [6.262, 0.0, -2.952], [2.087, 4.174, -2.952], [2.087, 0.0, -2.952], [0.0, 8.349, -1.476], [0.0, 4.174, -1.476], [4.174, 8.349, -1.476], [4.174, 4.174, -1.476], [0.0, 2.087, 0.0], [0.0, 6.262, 0.0], [4.174, 2.087, 0.0], [4.174, 6.262, 0.0], [2.087, 6.262, 1.476], [2.087, 2.087, 1.476], [6.262, 6.262, 1.476], [6.262, 2.087, 1.476], [2.087, 0.0, 2.952], [2.087, 4.174, 2.952], [6.262, 0.0, 2.952], [6.262, 4.174, 2.952], [4.174, 4.174, 4.428], [4.174, 8.349, 4.428], [0.0, 4.174, 4.428], [0.0, 0.0, 4.428], [4.146, 6.251, 5.868], [4.226, 2.097, 5.989], [-0.054, 6.249, 5.937], [0.018, 2.097, 5.904], [6.406, 2.082, 7.473], [6.16, 6.254, 7.363], [2.038, 2.132, 7.4], [2.089, 6.263, 7.307], [6.22, 8.277, 9.014], [2.163, -0.023, 8.871], [2.229, 4.249, 9.058], [6.218, 4.232, 9.031], [-0.009, 6.247, 9.762], [4.141, 6.386, 10.134], [4.216, 2.049, 9.779], [1.079, 3.348, 11.304], [1.536, 0.328, 11.394], [6.571, 8.485, 11.709], [4.991, 4.639, 14.583], [1.168, 6.51, 13.682], [3.772, 1.554, 13.419], [6.462, 4.047, 11.695], [2.138, 3.923, 14.317], [-0.184, 2.08, 13.842], [6.096, 5.841, 17.007], [1.766, 8.812, 15.303], [5.717, 1.963, 15.463], [6.107, 3.123, 17.966], [2.836, 2.49, 16.784], [-0.695, 8.559, 16.875], [4.303, 7.912, 16.511], [0.333, 4.72, 16.689], [0.469, 2.506, 18.537]]}, "structure_relaxed_in_r2scan": {"lattice_angstrom": [[8.349, 0.0, 0.0], [0.0, 8.349, 0.0], [-0.906, -2.441, 35.499]], "species": ["P", "P", "Ca", "Ca", "Ca", "Ca", "P", "Ca", "P", "Ca", "P", "In", "Ca", "In", "Ca", "Ca", "In", "In", "In", "P", "P", "P", "P", "In", "In", "In", "In", "P", "P", "P", "P", "In", "In", "In", "In", "P", "P", "P", "P", "In", "In", "In", "In", "P", "P", "P", "P", "In", "In", "In", "In", "P", "P", "P", "P", "In", "In", "In", "In", "P", "P", "P", "P", "In", "In", "In", "In", "P", "P", "P", "P", "Ca", "Ca", "Ca", "In", "In", "In", "Ca", "Ca", "Ca", "In", "P", "Ca", "P", "P", "P", "Ca", "Ca", "Ca", "Ca", "Ca", "P"], "cartesian_positions_angstrom": [[2.736, 1.614, -18.284], [5.654, 3.556, -16.221], [2.802, 2.628, -15.714], [4.317, 5.807, -14.91], [6.421, 9.125, -15.714], [8.157, 4.173, -14.576], [3.923, 0.256, -14.502], [4.986, 2.826, -13.338], [2.5, 4.408, -13.25], [1.576, 7.21, -13.487], [6.437, 5.639, -12.79], [8.039, 1.47, -12.574], [4.825, 7.975, -11.922], [7.776, 7.34, -11.089], [0.084, 4.289, -11.095], [4.312, 4.766, -10.88], [2.343, 1.928, -10.774], [6.063, 2.035, -10.249], [2.123, 6.764, -10.254], [2.128, 4.25, -9.007], [6.204, 8.152, -9.013], [6.327, 4.24, -8.932], [2.039, 0.36, -8.655], [4.219, 4.122, -7.409], [4.161, 8.289, -7.372], [0.049, 4.178, -7.4], [-0.121, 8.394, -7.389], [4.176, 6.207, -5.902], [4.197, 2.058, -5.902], [-0.004, 6.28, -5.92], [-0.018, 2.116, -5.885], [6.262, 2.087, -4.428], [6.262, 6.262, -4.428], [2.087, 2.087, -4.428], [2.087, 6.262, -4.428], [6.262, 4.174, -2.952], [6.262, 0.0, -2.952], [2.087, 4.174, -2.952], [2.087, 0.0, -2.952], [0.0, 8.349, -1.476], [0.0, 4.174, -1.476], [4.174, 8.349, -1.476], [4.174, 4.174, -1.476], [0.0, 2.087, 0.0], [0.0, 6.262, 0.0], [4.174, 2.087, 0.0], [4.174, 6.262, 0.0], [2.087, 6.262, 1.476], [2.087, 2.087, 1.476], [6.262, 6.262, 1.476], [6.262, 2.087, 1.476], [2.087, 0.0, 2.952], [2.087, 4.174, 2.952], [6.262, 0.0, 2.952], [6.262, 4.174, 2.952], [4.174, 4.174, 4.428], [4.174, 8.349, 4.428], [0.0, 4.174, 4.428], [0.0, 0.0, 4.428], [4.155, 6.256, 5.848], [4.249, 2.098, 5.963], [-0.058, 6.255, 5.932], [0.012, 2.098, 5.888], [6.415, 2.097, 7.499], [6.146, 6.268, 7.38], [2.058, 2.132, 7.357], [2.105, 6.252, 7.297], [6.196, 8.296, 9.014], [2.161, -0.003, 8.857], [2.202, 4.213, 8.994], [6.191, 4.248, 9.07], [-0.008, 6.312, 9.696], [4.102, 6.439, 10.151], [4.199, 2.083, 9.803], [0.998, 3.334, 11.171], [1.593, 0.291, 11.395], [6.5, 8.43, 11.73], [4.93, 4.582, 14.704], [0.973, 6.189, 13.398], [3.697, 1.537, 13.467], [6.418, 4.24, 11.749], [2.112, 3.936, 14.685], [-0.145, 2.127, 13.913], [6.28, 5.901, 17.044], [1.635, 8.356, 15.132], [5.672, 1.874, 15.459], [6.164, 3.188, 17.852], [2.583, 2.079, 16.812], [-0.691, 8.6, 16.98], [4.418, 7.87, 16.56], [0.706, 5.003, 17.034], [0.464, 2.625, 18.657]]}}, {"contact_face": "(100)", "contact_strains_percent": [6.0, 6.0], "area_angstrom2": 87.1, "formula": "Ca31In40P46", "electron_barrier_eV": -0.23, "hole_barrier_eV": 1.56, "interface_energy_J_per_m2": -2.89, "rough_electron_barriers_at_the_semiconductors_upper_and_lower_faces_from_the_field_in_its_middle_eV": [0.02, -0.47], "depth_of_the_deepest_atom_whose_bonding_differs_from_the_bulks_angstrom": 4.5, "k_mesh": [4, 4, 1], "largest_force_eV_per_angstrom": 0.062, "relaxation_settled": true, "thickest_mixed_layer_angstrom": 7.9, "contact_atoms": 31, "contact_atoms_over_3.6_angstrom_from_the_semiconductors": 1, "structure_from_the_learned_potential": {"lattice_angstrom": [[4.174, 8.349, 0.0], [-8.349, 4.174, 0.0], [-1.695, -2.586, 37.82]], "species": ["P", "P", "Ca", "Ca", "Ca", "P", "Ca", "P", "In", "Ca", "In", "In", "P", "Ca", "Ca", "In", "In", "Ca", "Ca", "Ca", "Ca", "P", "P", "P", "P", "P", "In", "In", "In", "In", "In", "P", "P", "P", "P", "P", "In", "In", "In", "In", "In", "P", "P", "P", "P", "P", "In", "In", "In", "In", "In", "P", "P", "P", "P", "P", "In", "In", "In", "In", "In", "P", "P", "P", "P", "P", "In", "In", "In", "In", "In", "P", "P", "P", "P", "P", "In", "In", "In", "In", "In", "P", "P", "P", "P", "P", "In", "In", "In", "In", "In", "Ca", "Ca", "Ca", "Ca", "P", "Ca", "P", "P", "Ca", "Ca", "P", "P", "P", "Ca", "Ca", "Ca", "Ca", "Ca", "Ca", "Ca", "Ca", "Ca", "Ca", "Ca", "Ca", "Ca"], "cartesian_positions_angstrom": [[0.838, 6.646, -17.326], [0.068, 0.868, -17.207], [-1.634, 9.401, -15.131], [-4.901, 7.24, -14.682], [0.732, 6.548, -14.439], [-2.147, 6.726, -14.7], [-0.137, 1.042, -14.338], [0.626, 3.737, -14.269], [-5.401, 3.656, -13.659], [-2.166, 4.253, -13.386], [-4.138, 10.519, -13.175], [0.775, 9.534, -13.081], [-4.722, 5.835, -12.184], [-2.415, 7.88, -12.123], [1.785, 3.826, -11.771], [-7.072, 4.791, -11.286], [-1.399, 1.871, -10.877], [-0.395, 10.534, -10.226], [-4.316, 10.487, -9.85], [0.027, 6.33, -9.679], [-4.301, 6.175, -9.473], [-2.046, 4.116, -9.214], [-2.134, 8.336, -9.136], [2.042, 8.37, -9.044], [2.142, 4.251, -8.972], [-6.278, 4.027, -8.867], [-0.048, 8.4, -7.377], [-4.007, 4.025, -7.348], [-4.152, 8.438, -7.298], [-0.078, 0.115, -7.408], [-0.01, 4.035, -7.483], [-4.175, 2.04, -5.862], [-4.161, 6.231, -5.981], [-4.168, 10.525, -5.909], [-0.004, 2.105, -5.89], [-0.013, 6.216, -6.007], [2.087, 6.262, -4.428], [-2.087, 2.087, -4.428], [-2.087, 6.262, -4.428], [-2.087, 10.436, -4.428], [-6.262, 6.262, -4.428], [2.087, 8.349, -2.952], [-2.087, 4.174, -2.952], [-2.087, 8.349, -2.952], [-6.262, 4.174, -2.952], [2.087, 4.174, -2.952], [-4.174, 8.349, -1.476], [0.0, 0.0, -1.476], [0.0, 4.174, -1.476], [0.0, 8.349, -1.476], [-4.174, 4.174, -1.476], [-4.174, 10.436, 0.0], [0.0, 2.087, 0.0], [0.0, 6.262, 0.0], [-4.174, 2.087, 0.0], [-4.174, 6.262, 0.0], [-2.087, 6.262, 1.476], [-2.087, 10.436, 1.476], [-6.262, 6.262, 1.476], [2.087, 6.262, 1.476], [-2.087, 2.087, 1.476], [-2.087, 8.349, 2.952], [-6.262, 4.174, 2.952], [2.087, 4.174, 2.952], [2.087, 8.349, 2.952], [-2.087, 4.174, 2.952], [0.0, 4.174, 4.428], [0.0, 8.349, 4.428], [-4.174, 4.174, 4.428], [-4.174, 8.349, 4.428], [0.0, 0.0, 4.428], [0.027, 6.268, 5.922], [-4.175, 2.088, 5.917], [-4.214, 6.249, 5.936], [-4.134, 10.44, 5.911], [-0.03, 2.085, 5.903], [-6.335, 6.256, 7.403], [2.143, 6.251, 7.375], [-2.1, 2.059, 7.379], [-2.09, 6.277, 7.344], [-2.066, 10.468, 7.404], [-6.234, 8.348, 8.873], [-2.126, 4.15, 8.906], [2.142, 8.34, 8.94], [-2.11, 8.363, 8.923], [-6.38, 4.185, 9.006], [-4.211, 5.198, 10.121], [0.027, 7.558, 10.183], [0.023, 4.691, 10.234], [-4.244, 8.239, 10.586], [-4.3, 12.182, 10.682], [-1.586, 10.346, 11.019], [-2.188, 2.343, 11.365], [-6.533, 5.727, 12.363], [1.954, 6.115, 12.356], [-4.22, 3.987, 12.405], [-2.245, 6.306, 12.453], [0.121, 8.497, 12.629], [-0.011, 3.893, 12.778], [-1.249, 0.856, 14.584], [-2.982, 10.252, 14.666], [-3.087, 7.294, 15.069], [2.617, 6.43, 15.047], [-6.829, 4.944, 15.16], [-0.209, 6.923, 15.104], [-4.0, 4.555, 15.125], [-6.082, 7.796, 15.135], [-3.196, 7.234, 17.871], [2.547, 6.65, 17.816], [-0.183, 9.802, 17.802], [-6.645, 4.825, 17.914], [-0.918, 3.73, 17.787], [-3.06, 10.087, 20.656], [-1.293, 1.145, 20.758], [-3.722, 4.166, 20.371], [-6.391, 8.021, 20.69], [-0.254, 6.829, 20.524]]}, "structure_relaxed_in_r2scan": {"lattice_angstrom": [[4.174, 8.349, 0.0], [-8.349, 4.174, 0.0], [-1.686, -2.554, 37.883]], "species": ["P", "P", "Ca", "Ca", "Ca", "P", "Ca", "P", "In", "Ca", "In", "In", "P", "Ca", "Ca", "In", "In", "Ca", "Ca", "Ca", "Ca", "P", "P", "P", "P", "P", "In", "In", "In", "In", "In", "P", "P", "P", "P", "P", "In", "In", "In", "In", "In", "P", "P", "P", "P", "P", "In", "In", "In", "In", "In", "P", "P", "P", "P", "P", "In", "In", "In", "In", "In", "P", "P", "P", "P", "P", "In", "In", "In", "In", "In", "P", "P", "P", "P", "P", "In", "In", "In", "In", "In", "P", "P", "P", "P", "P", "In", "In", "In", "In", "In", "Ca", "Ca", "Ca", "Ca", "P", "Ca", "P", "P", "Ca", "Ca", "P", "P", "P", "Ca", "Ca", "Ca", "Ca", "Ca", "Ca", "Ca", "Ca", "Ca", "Ca", "Ca", "Ca", "Ca"], "cartesian_positions_angstrom": [[0.826, 6.566, -17.318], [0.036, 0.79, -17.237], [-1.66, 9.431, -15.15], [-4.915, 7.22, -14.695], [0.741, 6.518, -14.439], [-2.135, 6.769, -14.666], [-0.161, 0.96, -14.379], [0.604, 3.676, -14.289], [-5.364, 3.647, -13.655], [-2.162, 4.257, -13.431], [-4.19, 10.489, -13.11], [0.747, 9.481, -13.015], [-4.709, 5.832, -12.156], [-2.416, 7.856, -12.096], [1.712, 3.744, -11.76], [-7.055, 4.689, -11.297], [-1.347, 1.952, -10.879], [-0.406, 10.542, -10.208], [-4.319, 10.484, -9.831], [0.114, 6.396, -9.812], [-4.307, 6.173, -9.45], [-2.042, 4.152, -9.202], [-2.115, 8.336, -9.115], [2.062, 8.406, -9.027], [2.144, 4.277, -8.961], [-6.274, 4.033, -8.84], [-0.028, 8.382, -7.384], [-3.988, 4.029, -7.33], [-4.14, 8.453, -7.286], [-0.071, 0.143, -7.412], [-0.017, 4.065, -7.521], [-4.176, 2.027, -5.845], [-4.172, 6.249, -5.946], [-4.166, 10.546, -5.888], [-0.005, 2.135, -5.883], [-0.008, 6.216, -5.98], [2.087, 6.262, -4.428], [-2.087, 2.087, -4.428], [-2.087, 6.262, -4.428], [-2.087, 10.436, -4.428], [-6.262, 6.262, -4.428], [2.087, 8.349, -2.952], [-2.087, 4.174, -2.952], [-2.087, 8.349, -2.952], [-6.262, 4.174, -2.952], [2.087, 4.174, -2.952], [-4.174, 8.349, -1.476], [0.0, 0.0, -1.476], [0.0, 4.174, -1.476], [0.0, 8.349, -1.476], [-4.174, 4.174, -1.476], [-4.174, 10.436, 0.0], [0.0, 2.087, 0.0], [0.0, 6.262, 0.0], [-4.174, 2.087, 0.0], [-4.174, 6.262, 0.0], [-2.087, 6.262, 1.476], [-2.087, 10.436, 1.476], [-6.262, 6.262, 1.476], [2.087, 6.262, 1.476], [-2.087, 2.087, 1.476], [-2.087, 8.349, 2.952], [-6.262, 4.174, 2.952], [2.087, 4.174, 2.952], [2.087, 8.349, 2.952], [-2.087, 4.174, 2.952], [0.0, 4.174, 4.428], [0.0, 8.349, 4.428], [-4.174, 4.174, 4.428], [-4.174, 8.349, 4.428], [0.0, 0.0, 4.428], [0.026, 6.266, 5.904], [-4.175, 2.087, 5.898], [-4.214, 6.254, 5.922], [-4.134, 10.436, 5.892], [-0.022, 2.083, 5.882], [-6.335, 6.242, 7.42], [2.148, 6.254, 7.385], [-2.093, 2.045, 7.378], [-2.088, 6.276, 7.356], [-2.064, 10.461, 7.409], [-6.23, 8.346, 8.863], [-2.097, 4.141, 8.868], [2.154, 8.332, 8.904], [-2.121, 8.358, 8.915], [-6.39, 4.164, 8.963], [-4.212, 5.15, 10.05], [0.04, 7.592, 10.157], [0.022, 4.705, 10.229], [-4.261, 8.233, 10.568], [-4.295, 12.23, 10.666], [-1.654, 10.366, 11.082], [-2.182, 2.339, 11.348], [-6.525, 5.825, 12.357], [1.987, 6.122, 12.375], [-4.236, 4.001, 12.365], [-2.276, 6.302, 12.411], [0.145, 8.509, 12.59], [-0.041, 3.964, 12.786], [-1.22, 0.842, 14.569], [-2.993, 10.254, 14.913], [-3.133, 7.272, 14.997], [2.589, 6.44, 15.072], [-6.825, 4.976, 15.116], [-0.243, 6.951, 15.079], [-4.016, 4.556, 15.098], [-6.086, 7.797, 15.242], [-3.181, 7.291, 17.794], [2.525, 6.576, 17.842], [-0.114, 9.829, 17.852], [-6.633, 4.785, 17.86], [-0.91, 3.813, 17.83], [-3.065, 10.122, 20.672], [-1.253, 1.111, 20.781], [-3.702, 4.191, 20.449], [-6.393, 7.96, 20.529], [-0.281, 6.792, 20.505]]}}, {"contact_face": "(110)", "contact_strains_percent": [6.0, -0.0], "area_angstrom2": 69.7, "formula": "Ca21In32P37", "electron_barrier_eV": -0.25, "hole_barrier_eV": 1.58, "interface_energy_J_per_m2": -2.7, "rough_electron_barriers_at_the_semiconductors_upper_and_lower_faces_from_the_field_in_its_middle_eV": [-0.47, -0.02], "depth_of_the_deepest_atom_whose_bonding_differs_from_the_bulks_angstrom": 4.5, "k_mesh": [4, 2, 1], "largest_force_eV_per_angstrom": 0.05, "relaxation_settled": true, "thickest_mixed_layer_angstrom": 6.4, "contact_atoms": 21, "contact_atoms_over_3.6_angstrom_from_the_semiconductors": 0, "structure_from_the_learned_potential": {"lattice_angstrom": [[4.174, 4.174, 0.0], [-8.349, 8.349, 0.0], [-4.629, 2.275, 35.129]], "species": ["P", "P", "Ca", "Ca", "In", "Ca", "P", "P", "Ca", "Ca", "Ca", "In", "In", "In", "Ca", "P", "P", "P", "P", "In", "In", "In", "In", "P", "P", "P", "P", "In", "In", "In", "In", "P", "P", "P", "P", "In", "In", "In", "In", "P", "P", "P", "P", "In", "In", "In", "In", "P", "P", "P", "P", "In", "In", "In", "In", "P", "P", "P", "P", "In", "In", "In", "In", "P", "P", "P", "P", "In", "Ca", "In", "In", "Ca", "In", "P", "P", "Ca", "Ca", "Ca", "P", "P", "P", "Ca", "Ca", "Ca", "Ca", "Ca", "Ca", "Ca", "Ca", "Ca"], "cartesian_positions_angstrom": [[0.26, 0.908, -15.776], [-3.64, 8.942, -15.815], [-1.947, 2.259, -14.648], [-3.952, 5.676, -14.865], [-0.801, 5.458, -14.444], [-7.399, 8.533, -12.803], [-1.017, 2.094, -12.122], [-5.102, 6.369, -12.443], [0.94, 4.425, -11.798], [-3.008, 8.507, -12.953], [-3.092, 4.082, -11.627], [-5.371, 10.392, -10.83], [-1.119, 6.368, -10.144], [-2.47, 10.463, -10.288], [-0.339, 1.991, -9.51], [2.034, 4.004, -9.025], [-2.056, 4.254, -8.896], [-2.054, 8.388, -8.858], [-6.288, 8.46, -9.009], [4.112, 3.986, -7.37], [0.042, 4.258, -7.318], [0.058, 8.449, -7.378], [-4.22, 8.304, -7.468], [-0.019, 2.04, -5.964], [0.023, 6.33, -5.906], [-4.182, 6.308, -5.891], [-4.169, 10.335, -5.898], [-2.087, 10.436, -4.428], [-6.262, 10.436, -4.428], [2.087, 6.262, -4.428], [-2.087, 6.262, -4.428], [-6.262, 8.349, -2.952], [2.087, 4.174, -2.952], [-2.087, 4.174, -2.952], [-2.087, 8.349, -2.952], [0.0, 8.349, -1.476], [-4.174, 8.349, -1.476], [4.174, 4.174, -1.476], [0.0, 4.174, -1.476], [-4.174, 6.262, 0.0], [-4.174, 10.436, 0.0], [0.0, 2.087, 0.0], [0.0, 6.262, 0.0], [2.087, 6.262, 1.476], [-2.087, 6.262, 1.476], [-2.087, 10.436, 1.476], [2.087, 2.087, 1.476], [-2.087, 4.174, 2.952], [-2.087, 8.349, 2.952], [-6.262, 8.349, 2.952], [2.087, 4.174, 2.952], [4.174, 4.174, 4.428], [0.0, 4.174, 4.428], [0.0, 8.349, 4.428], [-4.174, 8.349, 4.428], [-0.025, 2.095, 5.915], [0.106, 6.264, 5.93], [-4.155, 6.272, 5.969], [-4.276, 10.42, 5.903], [-2.208, 10.383, 7.287], [2.0, 2.052, 7.429], [2.157, 6.248, 7.497], [-1.953, 6.302, 7.327], [2.215, 4.116, 8.942], [-6.334, 8.281, 8.927], [-2.108, 4.225, 8.993], [-2.012, 8.351, 9.013], [-4.241, 9.342, 10.114], [-4.206, 6.301, 9.552], [-4.174, 12.16, 10.707], [0.124, 4.67, 10.236], [-6.428, 9.815, 12.563], [-3.862, 3.434, 10.891], [-4.213, 7.618, 12.184], [-0.258, 3.525, 12.619], [2.081, 5.429, 12.816], [-2.075, 9.73, 12.48], [-1.829, 5.917, 12.278], [-2.073, 13.859, 15.425], [1.485, 5.885, 15.596], [-1.768, 9.451, 15.351], [-3.444, 4.184, 14.476], [-4.192, 7.806, 14.977], [0.02, 3.275, 15.523], [-1.112, 6.842, 16.682], [-3.934, 11.587, 15.717], [1.756, 5.582, 18.368], [-4.921, 5.932, 17.938], [2.174, 1.326, 18.23], [-1.951, 4.885, 19.798]]}, "structure_relaxed_in_r2scan": {"lattice_angstrom": [[4.174, 4.174, 0.0], [-8.349, 8.349, 0.0], [-4.621, 2.103, 35.157]], "species": ["P", "P", "Ca", "Ca", "In", "Ca", "P", "P", "Ca", "Ca", "Ca", "In", "In", "In", "Ca", "P", "P", "P", "P", "In", "In", "In", "In", "P", "P", "P", "P", "In", "In", "In", "In", "P", "P", "P", "P", "In", "In", "In", "In", "P", "P", "P", "P", "In", "In", "In", "In", "P", "P", "P", "P", "In", "In", "In", "In", "P", "P", "P", "P", "In", "In", "In", "In", "P", "P", "P", "P", "In", "Ca", "In", "In", "Ca", "In", "P", "P", "Ca", "Ca", "Ca", "P", "P", "P", "Ca", "Ca", "Ca", "Ca", "Ca", "Ca", "Ca", "Ca", "Ca"], "cartesian_positions_angstrom": [[0.309, 1.051, -15.806], [-3.594, 9.338, -15.912], [-1.872, 2.378, -14.608], [-4.083, 5.337, -14.838], [-0.833, 5.764, -14.436], [-7.361, 8.614, -12.909], [-1.039, 2.063, -12.09], [-5.162, 6.378, -12.481], [0.915, 4.385, -11.884], [-3.084, 8.508, -13.135], [-3.118, 4.045, -11.595], [-5.386, 10.351, -10.758], [-1.094, 6.33, -10.076], [-2.468, 10.469, -10.304], [-0.348, 1.959, -9.498], [2.049, 3.976, -9.008], [-2.048, 4.224, -8.869], [-2.056, 8.377, -8.855], [-6.296, 8.446, -8.958], [4.114, 3.961, -7.355], [0.066, 4.246, -7.319], [0.055, 8.437, -7.388], [-4.212, 8.282, -7.477], [-0.018, 2.029, -5.95], [0.017, 6.323, -5.89], [-4.178, 6.292, -5.874], [-4.169, 10.309, -5.874], [-2.087, 10.436, -4.428], [-6.262, 10.436, -4.428], [2.087, 6.262, -4.428], [-2.087, 6.262, -4.428], [-6.262, 8.349, -2.952], [2.087, 4.174, -2.952], [-2.087, 4.174, -2.952], [-2.087, 8.349, -2.952], [0.0, 8.349, -1.476], [-4.174, 8.349, -1.476], [4.174, 4.174, -1.476], [0.0, 4.174, -1.476], [-4.174, 6.262, 0.0], [-4.174, 10.436, 0.0], [0.0, 2.087, 0.0], [0.0, 6.262, 0.0], [2.087, 6.262, 1.476], [-2.087, 6.262, 1.476], [-2.087, 10.436, 1.476], [2.087, 2.087, 1.476], [-2.087, 4.174, 2.952], [-2.087, 8.349, 2.952], [-6.262, 8.349, 2.952], [2.087, 4.174, 2.952], [4.174, 4.174, 4.428], [0.0, 4.174, 4.428], [0.0, 8.349, 4.428], [-4.174, 8.349, 4.428], [-0.029, 2.099, 5.903], [0.107, 6.261, 5.923], [-4.158, 6.271, 5.942], [-4.293, 10.436, 5.871], [-2.221, 10.402, 7.272], [1.995, 2.068, 7.435], [2.16, 6.277, 7.512], [-1.956, 6.294, 7.34], [2.217, 4.14, 8.934], [-6.318, 8.306, 8.918], [-2.124, 4.222, 9.01], [-2.001, 8.38, 8.98], [-4.199, 9.32, 10.069], [-4.208, 6.263, 9.552], [-4.162, 12.121, 10.678], [0.112, 4.64, 10.247], [-6.388, 9.796, 12.541], [-3.846, 3.394, 10.939], [-4.204, 7.577, 12.154], [-0.102, 3.489, 12.605], [2.139, 5.458, 12.822], [-2.063, 9.677, 12.526], [-1.81, 5.864, 12.381], [-2.094, 13.802, 15.352], [1.66, 5.819, 15.613], [-1.806, 9.466, 15.376], [-3.435, 4.128, 14.634], [-4.195, 7.754, 14.989], [0.078, 3.306, 15.527], [-1.091, 6.737, 16.694], [-4.08, 11.603, 15.727], [1.908, 5.57, 18.412], [-4.98, 5.927, 17.981], [1.908, 1.252, 18.166], [-1.958, 4.909, 19.677]]}}, {"contact_face": "(110)", "contact_strains_percent": [0.6, -5.2], "area_angstrom2": 104.6, "formula": "Ca37In47P55", "electron_barrier_eV": -0.2, "hole_barrier_eV": 1.54, "interface_energy_J_per_m2": -2.75, "rough_electron_barriers_at_the_semiconductors_upper_and_lower_faces_from_the_field_in_its_middle_eV": [-0.11, -0.3], "k_mesh": [4, 2, 1], "largest_force_eV_per_angstrom": 0.086, "relaxation_settled": true, "thickest_mixed_layer_angstrom": 5.7, "contact_atoms": 37, "contact_atoms_over_3.6_angstrom_from_the_semiconductors": 1, "structure_from_the_learned_potential": {"lattice_angstrom": [[4.174, 8.349, 0.0], [-8.349, 8.349, 0.0], [-1.547, -0.889, 36.136]], "species": ["P", "Ca", "Ca", "Ca", "P", "P", "Ca", "Ca", "P", "In", "Ca", "In", "Ca", "Ca", "P", "P", "Ca", "In", "In", "Ca", "Ca", "In", "P", "P", "P", "P", "P", "P", "In", "In", "In", "In", "In", "In", "P", "P", "P", "P", "P", "P", "In", "In", "In", "In", "In", "In", "P", "P", "P", "P", "P", "P", "In", "In", "In", "In", "In", "In", "P", "P", "P", "P", "P", "P", "In", "In", "In", "In", "In", "In", "P", "P", "P", "P", "P", "P", "In", "In", "In", "In", "In", "In", "P", "P", "P", "P", "P", "P", "In", "In", "In", "In", "In", "In", "P", "P", "P", "P", "P", "P", "In", "In", "In", "In", "Ca", "In", "In", "Ca", "Ca", "P", "Ca", "Ca", "Ca", "Ca", "Ca", "Ca", "Ca", "P", "P", "P", "P", "Ca", "P", "P", "Ca", "Ca", "Ca", "Ca", "Ca", "Ca", "Ca", "Ca", "Ca", "Ca", "Ca", "Ca", "Ca", "Ca", "Ca"], "cartesian_positions_angstrom": [[2.556, 6.677, -15.191], [-0.566, 12.445, -14.544], [-0.284, 6.84, -14.505], [-5.217, 9.069, -12.912], [0.214, 9.87, -13.534], [-3.178, 7.192, -14.232], [-7.483, 6.732, -13.744], [-1.629, 3.765, -12.927], [0.382, 1.7, -12.838], [-3.301, 11.697, -12.946], [-1.784, 8.463, -11.99], [-4.205, 5.941, -12.13], [2.263, 8.206, -12.351], [-6.368, 12.775, -13.046], [-0.004, 6.049, -11.768], [-4.4, 14.015, -11.508], [-0.287, 11.373, -10.691], [-6.38, 6.361, -10.332], [-2.166, 6.051, -10.125], [0.153, 2.088, -9.979], [-4.093, 10.724, -9.829], [1.935, 6.043, -9.939], [-2.058, 8.475, -9.09], [2.097, 8.462, -9.153], [-6.313, 12.27, -8.689], [-6.233, 8.541, -9.009], [-2.071, 3.851, -8.923], [-2.077, 12.56, -8.861], [-0.008, -0.022, -7.472], [-0.082, 4.166, -7.229], [0.012, 8.415, -7.53], [0.009, 12.486, -7.343], [-4.153, 8.286, -7.45], [-4.155, 12.594, -7.237], [-0.022, 2.013, -5.89], [-0.009, 6.338, -5.958], [0.002, 10.396, -5.907], [-4.162, 6.252, -5.94], [-4.158, 10.393, -5.936], [-4.173, 14.688, -5.901], [-6.262, 6.262, -4.428], [-6.262, 10.436, -4.428], [2.087, 6.262, -4.428], [-2.087, 2.087, -4.428], [-2.087, 6.262, -4.428], [-2.087, 10.436, -4.428], [-6.262, 8.349, -2.952], [2.087, 4.174, -2.952], [2.087, 8.349, -2.952], [-2.087, 4.174, -2.952], [-2.087, 8.349, -2.952], [-2.087, 12.524, -2.952], [0.0, 12.524, -1.476], [-4.174, 8.349, -1.476], [-4.174, 12.524, -1.476], [0.0, 0.0, -1.476], [0.0, 4.174, -1.476], [0.0, 8.349, -1.476], [-4.174, 6.262, 0.0], [-4.174, 10.436, 0.0], [-4.174, 14.611, 0.0], [0.0, 2.087, 0.0], [0.0, 6.262, 0.0], [0.0, 10.436, 0.0], [-2.087, 2.087, 1.476], [-2.087, 6.262, 1.476], [-2.087, 10.436, 1.476], [-2.087, 14.611, 1.476], [-6.262, 10.436, 1.476], [2.087, 6.262, 1.476], [-2.087, 4.174, 2.952], [-2.087, 8.349, 2.952], [-2.087, 12.524, 2.952], [-6.262, 8.349, 2.952], [2.087, 4.174, 2.952], [2.087, 8.349, 2.952], [0.0, 0.0, 4.428], [0.0, 4.174, 4.428], [0.0, 8.349, 4.428], [-4.174, 4.174, 4.428], [-4.174, 8.349, 4.428], [-4.174, 12.524, 4.428], [0.028, 2.081, 5.917], [0.024, 6.265, 5.891], [-0.003, 10.434, 5.916], [-4.202, 6.27, 5.916], [-4.182, 10.436, 5.955], [-4.168, 14.602, 5.916], [-2.105, 14.647, 7.409], [-6.27, 10.401, 7.45], [2.09, 6.216, 7.379], [-2.072, 2.013, 7.336], [-2.07, 6.337, 7.318], [-2.076, 10.424, 7.405], [-2.055, 4.237, 8.806], [-2.072, 8.332, 8.942], [1.978, 4.181, 8.95], [2.11, 8.238, 8.931], [-2.03, 12.558, 8.959], [-6.334, 8.303, 9.042], [-4.023, 5.101, 10.239], [0.029, 7.751, 10.586], [-4.236, 12.8, 10.443], [-4.184, 8.078, 10.582], [2.0, 10.451, 10.642], [-0.157, 4.798, 10.62], [-4.284, 16.02, 10.702], [-6.58, 10.466, 10.976], [-1.855, 10.429, 10.911], [0.33, 11.954, 12.482], [-2.19, 13.774, 12.569], [-2.895, 6.726, 13.17], [2.359, 5.375, 12.86], [0.52, 9.015, 13.49], [-1.088, 3.641, 13.7], [-4.284, 9.831, 13.798], [-7.954, 8.556, 13.782], [1.487, 2.721, 13.9], [-1.8, 8.753, 15.043], [-5.408, 7.213, 14.6], [-3.337, 12.252, 14.794], [-0.516, 12.332, 15.125], [2.478, 7.238, 15.348], [-2.151, 4.489, 16.393], [-2.051, 1.509, 16.788], [-3.561, 7.123, 16.794], [-5.879, 12.535, 16.009], [-0.224, 6.748, 16.112], [-3.138, 14.447, 16.263], [-0.333, 4.48, 18.711], [-2.698, 10.647, 17.22], [2.504, 6.721, 18.565], [-3.738, 4.053, 18.89], [-6.567, 9.342, 17.344], [-0.072, 8.565, 20.082], [-2.292, 14.719, 19.709], [-0.578, 1.188, 20.534], [-3.901, 8.711, 20.679], [-5.563, 11.827, 19.939]]}, "structure_relaxed_in_r2scan": {"lattice_angstrom": [[4.174, 8.349, 0.0], [-8.349, 8.349, 0.0], [-1.51, -0.866, 36.134]], "species": ["P", "Ca", "Ca", "Ca", "P", "P", "Ca", "Ca", "P", "In", "Ca", "In", "Ca", "Ca", "P", "P", "Ca", "In", "In", "Ca", "Ca", "In", "P", "P", "P", "P", "P", "P", "In", "In", "In", "In", "In", "In", "P", "P", "P", "P", "P", "P", "In", "In", "In", "In", "In", "In", "P", "P", "P", "P", "P", "P", "In", "In", "In", "In", "In", "In", "P", "P", "P", "P", "P", "P", "In", "In", "In", "In", "In", "In", "P", "P", "P", "P", "P", "P", "In", "In", "In", "In", "In", "In", "P", "P", "P", "P", "P", "P", "In", "In", "In", "In", "In", "In", "P", "P", "P", "P", "P", "P", "In", "In", "In", "In", "Ca", "In", "In", "Ca", "Ca", "P", "Ca", "Ca", "Ca", "Ca", "Ca", "Ca", "Ca", "P", "P", "P", "P", "Ca", "P", "P", "Ca", "Ca", "Ca", "Ca", "Ca", "Ca", "Ca", "Ca", "Ca", "Ca", "Ca", "Ca", "Ca", "Ca", "Ca"], "cartesian_positions_angstrom": [[2.504, 6.67, -15.166], [-0.612, 12.427, -14.533], [-0.32, 6.827, -14.544], [-5.264, 9.041, -12.879], [0.228, 9.88, -13.485], [-3.217, 7.208, -14.167], [-7.546, 6.76, -13.763], [-1.644, 3.697, -13.047], [0.365, 1.644, -12.781], [-3.395, 11.638, -12.948], [-1.781, 8.471, -11.995], [-4.13, 5.87, -12.11], [2.224, 8.174, -12.391], [-6.422, 12.766, -13.101], [-0.013, 6.052, -11.764], [-4.379, 13.915, -11.521], [-0.317, 11.382, -10.726], [-6.352, 6.341, -10.377], [-2.144, 6.091, -10.107], [0.152, 2.105, -9.976], [-4.122, 10.795, -9.857], [1.938, 6.017, -9.971], [-2.036, 8.525, -9.052], [2.145, 8.436, -9.13], [-6.325, 12.269, -8.65], [-6.218, 8.534, -9.022], [-2.078, 3.88, -8.897], [-2.088, 12.567, -8.834], [0.022, -0.029, -7.477], [-0.088, 4.176, -7.217], [0.05, 8.432, -7.548], [0.008, 12.492, -7.348], [-4.139, 8.3, -7.474], [-4.154, 12.594, -7.227], [-0.017, 2.016, -5.875], [-0.005, 6.357, -5.939], [0.009, 10.406, -5.892], [-4.159, 6.267, -5.927], [-4.159, 10.393, -5.916], [-4.173, 14.691, -5.879], [-6.262, 6.262, -4.428], [-6.262, 10.436, -4.428], [2.087, 6.262, -4.428], [-2.087, 2.087, -4.428], [-2.087, 6.262, -4.428], [-2.087, 10.436, -4.428], [-6.262, 8.349, -2.952], [2.087, 4.174, -2.952], [2.087, 8.349, -2.952], [-2.087, 4.174, -2.952], [-2.087, 8.349, -2.952], [-2.087, 12.524, -2.952], [0.0, 12.524, -1.476], [-4.174, 8.349, -1.476], [-4.174, 12.524, -1.476], [0.0, 0.0, -1.476], [0.0, 4.174, -1.476], [0.0, 8.349, -1.476], [-4.174, 6.262, 0.0], [-4.174, 10.436, 0.0], [-4.174, 14.611, 0.0], [0.0, 2.087, 0.0], [0.0, 6.262, 0.0], [0.0, 10.436, 0.0], [-2.087, 2.087, 1.476], [-2.087, 6.262, 1.476], [-2.087, 10.436, 1.476], [-2.087, 14.611, 1.476], [-6.262, 10.436, 1.476], [2.087, 6.262, 1.476], [-2.087, 4.174, 2.952], [-2.087, 8.349, 2.952], [-2.087, 12.524, 2.952], [-6.262, 8.349, 2.952], [2.087, 4.174, 2.952], [2.087, 8.349, 2.952], [0.0, 0.0, 4.428], [0.0, 4.174, 4.428], [0.0, 8.349, 4.428], [-4.174, 4.174, 4.428], [-4.174, 8.349, 4.428], [-4.174, 12.524, 4.428], [0.025, 2.083, 5.898], [0.023, 6.268, 5.875], [0.008, 10.436, 5.904], [-4.188, 6.271, 5.891], [-4.173, 10.436, 5.929], [-4.169, 14.606, 5.902], [-2.093, 14.653, 7.399], [-6.262, 10.395, 7.43], [2.09, 6.238, 7.389], [-2.063, 2.022, 7.355], [-2.066, 6.34, 7.322], [-2.072, 10.425, 7.398], [-2.051, 4.247, 8.802], [-2.052, 8.343, 8.924], [1.987, 4.174, 8.903], [2.121, 8.261, 8.942], [-2.041, 12.561, 8.929], [-6.328, 8.312, 9.003], [-4.04, 5.112, 10.217], [0.023, 7.731, 10.57], [-4.238, 12.814, 10.365], [-4.174, 8.097, 10.544], [2.038, 10.456, 10.72], [-0.135, 4.783, 10.572], [-4.245, 16.02, 10.674], [-6.572, 10.474, 10.991], [-1.829, 10.446, 10.936], [0.307, 11.997, 12.447], [-2.192, 13.779, 12.585], [-2.892, 6.716, 13.213], [2.386, 5.333, 12.924], [0.541, 8.909, 13.562], [-1.089, 3.668, 13.762], [-4.286, 9.809, 13.868], [-8.002, 8.538, 13.826], [1.486, 2.688, 13.871], [-1.81, 8.795, 15.11], [-5.414, 7.205, 14.59], [-3.384, 12.272, 14.743], [-0.547, 12.252, 15.115], [2.411, 7.168, 15.333], [-2.146, 4.467, 16.394], [-2.014, 1.481, 16.743], [-3.593, 7.102, 16.822], [-5.921, 12.52, 16.009], [-0.271, 6.761, 16.194], [-3.16, 14.446, 16.266], [-0.37, 4.434, 18.766], [-2.753, 10.706, 17.285], [2.528, 6.742, 18.582], [-3.754, 4.063, 18.866], [-6.548, 9.329, 17.37], [-0.142, 8.594, 20.041], [-2.281, 14.721, 19.73], [-0.6, 1.147, 20.559], [-3.929, 8.725, 20.652], [-5.567, 11.853, 19.958]]}}], "notes_on_the_results": {"notes": ["in cells 1, 2, 3 and 4 the two interfaces together are rich in the semiconductor's anions, as the search could choose among a face's endings and add atoms; a real contact with fewer to draw on could have another barrier", "in cells 1 and 3 none of the contact's atoms is clear of the semiconductor's, so the Fermi level is the reacted layer's, which needn't be a metal", "the chemical potentials given are in the middle of the range that the two crystals allow; the search could add or remove atoms at those, as if from a reservoir, and the interface energy includes what that gained; had the two crystals been their only source, with pure elements left over, the same cells would give about −2.7 J/m², or less if those elements reacted in turn", "at electron barriers under 0.09 eV the Fermi level is inside r²SCAN's own conduction band, whose electrons may hold the barrier up", "in all of its cells the two crystals have mixed, so the interface isn't abrupt: the barrier there is that of the mixed layer found, and not of the contact's own crystal and face, and the interface energy includes the heat of that reaction, as far as this thin cell and short search let it go", "in cells 3 and 4 the thin contact has sheared, changed its structure or lost its order, as most atoms in its middle have left its crystal's sites, and the interface energy includes what that gained"]}, "run_times": ["structure search with the learned potential PET-MAD, 5 runs (88 to 139 atoms): 392 to 640 s each on 16 vCPUs (AMD EPYC).", "r²SCAN relaxation in our DFT code, 4 runs (90 to 139 atoms): 75 to 434 s each on 16 vCPUs (AMD EPYC, Intel Xeon).", "r²SCAN single point in our DFT code (92 atoms): 519 s on 16 vCPUs (Intel Xeon).", "r²SCAN single point in our DFT code, 3 runs (90 to 139 atoms): 80 to 258 s each on 16 vCPUs (AMD EPYC, Intel Xeon)."]}